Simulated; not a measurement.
{"property": "formation energy and charge levels of a defect in a 2D semiconductor or insulator", "host": "monolayer GaS (GaSe type)", "formula": "GaS", "defect": "an adatom of Mo", "symbol": "Mo_ad", "series": ["Adatoms on monolayer GaS, with what is put in changing", "Monolayers with Mo as an adatom, with the host changing"], "method": "Plane-wave PAW DFT in our DFT code, on a free-standing monolayer that repeats only in its plane, with no symmetry and no vibrations. r²SCAN+rVV10 made 124 rough relaxations in a cell of 48 sites at one k-point, from different sites, remade bonds, random moves and net spins, and from the lowest neutral shapes among 120 relaxations in a learned potential. The search had no starts from the learned potential PET-MAD. In 3,051 other cases its starts gave a neutral form over 0.1 eV (4% of a typical gap) below the other first starts' in 1.0%, and such a form of another defect in 2.4%. That test covered only neutral states. r²SCAN+rVV10 relaxed the lowest few at each charge in the main cell of 144 sites at Γ, and HSE06, which has no dispersion here, relaxed the lowest few of those, and each charge's shape at the next. r²SCAN+rVV10 also tried HSE06's lowest. rev-vdW-DF2 relaxed only r²SCAN+rVV10's lowest, or failing that HSE06's. Each of these three functionals has its own lattice, which is held. Forces were brought under 0.025 eV/Å. The charges from −2 to +2 were tried. The screened hybrid is a single point on HSE06's structure. It is r²SCAN with a share of exact exchange that follows the sheet's calculated screening, from 15% at short range to 100% at long range. Spin–orbit coupling is only in the values that name it, which are single points with any moment along the normal. Each listed charge's lowest state in the main cell was tested by our DFT code's search for lower electronic states. A charged cell is corrected to a lone defect by our own form of the dielectric-slab correction (after Komsa and others, Phys. Rev. X 4, 031044), with r²SCAN+rVV10's static polarisabilities and the far atoms' potentials.", "lab_check_and_known_error": "This kind missed its lab check for levels, sites and ionisation energies, and passed it for the type of doping. The levels were measured by tunnelling in Mo and W dichalcogenides on substrates, while these sheets are free, and are themselves uncertain by 0.1 to 0.35 eV. With spin–orbit shifts added, HSE06's one-electron levels missed 21 measured depths by 0.30 eV on average (14% of the gap, against a mark of 10%), mostly by being shallower, and ordered 87% of clearly different pairs rightly. Its charge transition levels missed 12 by 0.29 eV (15%), the screened hybrid's by 0.27 (14%), and both ordered only 55% rightly. HSE06 had the measured type of doping in 24 of 26 cases, and the site, shape or spin in 10 of 14, some of them measured on thicker crystals, and two hosts' ionisation energies missed by 3% on average. Before doubtful measurements were set aside those were 25 of 29, 10 of 15 and, for three hosts, 6%. No formation energy was checked against a measurement. In r²SCAN+rVV10, and mostly in Mo and W dichalcogenides, a cell about twice as large moved formation energies and levels by 0.02 eV on average (under 1% of the mean energy or gap), though a shallow carrier's can move by 0.2. In that functional VASP repeated 49 formation energies to 0.02 eV on average (0.7% of their mean size), and 99 levels to under 0.01 eV (0.3% of the gap). In 59 cases from across this kind, a search with three times the starts found an HSE06 state that was over 0.1 eV lower (4% of a typical gap) at 10 of 195 charges, by up to 0.85 eV, though at none in a Mo or W dichalcogenide.", "definitions": "A defect counts as named while its guests stay near their sites and no other atom leaves its own by most of a bond. Other defects of the same atoms, such as swaps, weren't searched in full. Charge transition levels are thermodynamic, between the lowest shapes and spins found at each charge, and include the weakly screened energy of charging a sheet in vacuum. Of the band gaps, only the screened hybrid's and G₀W₀'s have that energy too, so a level just beyond another method's edge (a negative depth) can be inside a free sheet's gap. The screened hybrid's depths can be a few tenths of an eV too large, as its gap is mostly wider than G₀W₀'s and lacks spin–orbit coupling. A substrate or a dielectric would narrow the gap, and make donors and acceptors shallower. A carrier spreads over the cell if its mean weight on the outer half of the atoms is over 60% of that on all. A charge that is only such a carrier isn't counted, and a method that doesn't hold a charge has no value for its levels. A defect that is positive at mid-gap acts as a donor, and one that is negative as an acceptor, while a neutral one may still be a deep trap. There two charges are given where a level lies within 0.1 eV, and a neutral defect's spread carrier counts as given up. The screening length is 2π times the in-plane polarisability. One-electron levels are Kohn–Sham eigenvalues above that method's valence band, aligned by the far atoms with no charge correction. They're among the ten bands on either side of the last filled one, less those that spread over the cell. Without spin or spin–orbit coupling each holds two electrons. HSE06's solid reservoirs have r²SCAN+rVV10's cells, which are scaled to its own minimum unless they hold layers, chains or molecules. In a limit that is rich in one of the host's elements, the monolayer sets the other's, and no further compound is considered. A method in which the monolayer is unstable against its elements has no such limits. Heights count from the bent sheet, and nearest atoms are in Å from the defect's middle, with z along the normal. Moments are Hirshfeld's. A small v is a vacancy.", "notes": ["Mo_ad(-2) ended with another shape in rev-vdW-DF2 than it started with.", "In the screened hybrid the charge +2 isn't listed as stable, since it's the lowest only at Fermi levels where the perfect sheet itself traps carriers, or within 0.05 eV of those."], "host_values": {"lattice_constants_Å": {"HSE06": [3.598], "r²SCAN+rVV10": [3.577], "rev-vdW-DF2": [3.61]}, "bonds_in_HSE06_Å": {"Ga–S": [2.33], "Ga–Ga": [2.46]}, "band_gap_eV": {"HSE06": 3.24, "screened hybrid": 4.29, "r²SCAN+rVV10": 2.81, "rev-vdW-DF2": 2.43, "r²SCAN+rVV10 with spin–orbit coupling": 2.8, "G₀W₀ from r²SCAN, on HSE06's structure": 4.25}, "valence_band_from_the_vacuum_eV": {"HSE06": -6.78, "screened hybrid": -7.34, "r²SCAN+rVV10": -6.49, "rev-vdW-DF2": -6.45, "r²SCAN+rVV10 with spin–orbit coupling": -6.49}, "static_screening_length_in_r²SCAN+rVV10_Å": 32.8, "carriers_trapped_by_the_perfect_sheet": {"about": "In the same cells and methods, the sheet with no defect was searched for a pair of holes or of electrons that traps itself, from joined atoms and broken bonds, and in HSE06 for a single carrier, from a few distortions. A positive depth means that they are lower trapped than in the band, and a negative one that the state is metastable. No barrier to trapping was calculated, and none of this was checked against a measurement.", "states": [{"carriers": "two electrons", "structure_in_HSE06": "Of the host's atoms, these have drawn together: Ga–Ga from 4.36 to 2.71 Å. Of the host's atoms, these have drawn apart: Ga–S from 2.33 to 3.26 Å and Ga–S from 2.33 to 3.27 Å.", "transition": "(0/-2)", "below_the_conduction_band_eV": {"HSE06": -0.64, "screened hybrid": -0.13, "r²SCAN+rVV10": -0.77}}, {"carriers": "a hole", "structure_in_HSE06": "No bond is made or broken. The largest moment is 0.12 μB, on Ga.", "transition": "(+1/0)", "above_the_valence_band_eV": {"HSE06": -0.27, "screened hybrid": 0.25}}, {"carriers": "two holes", "structure_in_HSE06": "Of the host's atoms, these have drawn apart: Ga–Ga from 2.46 to 4.32 Å.", "transition": "(+2/0)", "above_the_valence_band_eV": {"HSE06": -0.43, "screened hybrid": 0.01, "r²SCAN+rVV10": -0.83}}]}, "formation_energy_eV_per_formula_unit": {"HSE06": -1.55, "r²SCAN+rVV10": -1.46, "rev-vdW-DF2": -1.28}}, "formation_energy_when_neutral_eV": {"caution": "Some of these results are doubtful; see the notes after them.", "from bcc Mo": {"HSE06": 4.13, "r²SCAN+rVV10": 4.35, "rev-vdW-DF2": 4.27}, "notes_on_the_results": {"caution": ["In HSE06 the neutral adatom has moved one of the sheet's atoms 1.4 Å off its site, so this isn't a plain adatom's value."]}}, "energy_released_as_the_free_neutral_atom_joins_the_sheet_eV": {"HSE06": 1.13, "r²SCAN+rVV10": 1.63, "rev-vdW-DF2": 2.49}, "charge_with_the_Fermi_level_at_mid_gap": {"HSE06": "0", "screened hybrid": "0", "r²SCAN+rVV10": "0", "rev-vdW-DF2": "0"}, "charges_stable_within_the_gap": {"HSE06": [1, 0, -1], "screened hybrid": [1, 0, -1]}, "charge_transition_levels": [{"transition": "(+2/+1)", "from_the_vacuum_eV": {"HSE06": -7.03, "screened hybrid": -7.14, "r²SCAN+rVV10": -6.98, "rev-vdW-DF2": -6.85, "r²SCAN+rVV10 with spin–orbit coupling": -6.98}, "above_the_valence_band_eV": {"HSE06": -0.25, "screened hybrid": 0.19, "r²SCAN+rVV10": -0.49, "rev-vdW-DF2": -0.4, "r²SCAN+rVV10 with spin–orbit coupling": -0.49}, "below_the_conduction_band_eV": {"HSE06": 3.49, "screened hybrid": 4.1, "r²SCAN+rVV10": 3.29, "rev-vdW-DF2": 2.83, "r²SCAN+rVV10 with spin–orbit coupling": 3.29}, "notes_on_the_results": {"caution": ["In HSE06 and the screened hybrid the perfect sheet's own level for trapped holes is deeper than this one or within 0.2 eV of it, so in this step the defect holds them little better, if at all."]}}, {"transition": "(+1/0)", "caution": "Some of these results are doubtful; see the notes after them.", "from_the_vacuum_eV": {"HSE06": -5.44, "screened hybrid": -5.43, "r²SCAN+rVV10": -5.78, "rev-vdW-DF2": -6.5, "r²SCAN+rVV10 with spin–orbit coupling": -5.78}, "above_the_valence_band_eV": {"HSE06": 1.34, "screened hybrid": 1.91, "r²SCAN+rVV10": 0.72, "rev-vdW-DF2": -0.05, "r²SCAN+rVV10 with spin–orbit coupling": 0.71}, "below_the_conduction_band_eV": {"HSE06": 1.9, "screened hybrid": 2.38, "r²SCAN+rVV10": 2.09, "rev-vdW-DF2": 2.48, "r²SCAN+rVV10 with spin–orbit coupling": 2.1}, "notes_on_the_results": {"caution": ["In HSE06 the neutral adatom has moved one of the sheet's atoms 1.4 Å off its site, so this level may join two forms."]}}, {"transition": "(0/-1)", "caution": "Some of these results are doubtful; see the notes after them.", "from_the_vacuum_eV": {"HSE06": -4.0, "screened hybrid": -3.96, "r²SCAN+rVV10": -4.06, "rev-vdW-DF2": -4.52, "r²SCAN+rVV10 with spin–orbit coupling": -4.06}, "above_the_valence_band_eV": {"HSE06": 2.78, "screened hybrid": 3.38, "r²SCAN+rVV10": 2.43, "rev-vdW-DF2": 1.93, "r²SCAN+rVV10 with spin–orbit coupling": 2.43}, "below_the_conduction_band_eV": {"HSE06": 0.46, "screened hybrid": 0.92, "r²SCAN+rVV10": 0.37, "rev-vdW-DF2": 0.5, "r²SCAN+rVV10 with spin–orbit coupling": 0.37}, "notes_on_the_results": {"caution": ["In HSE06 the neutral adatom has moved one of the sheet's atoms 1.4 Å off its site, so this isn't a plain adatom's value. At the charge -1 the same atoms were 0.3 eV lower as another defect, in r²SCAN+rVV10's rough search, which isn't counted."]}}, {"transition": "(-1/-2)", "caution": "Some of these results are doubtful; see the notes after them.", "from_the_vacuum_eV": {"HSE06": -2.82, "screened hybrid": -2.86, "r²SCAN+rVV10": -2.88, "rev-vdW-DF2": -3.28, "r²SCAN+rVV10 with spin–orbit coupling": -2.88}, "above_the_valence_band_eV": {"HSE06": 3.95, "screened hybrid": 4.47, "r²SCAN+rVV10": 3.61, "rev-vdW-DF2": 3.17, "r²SCAN+rVV10 with spin–orbit coupling": 3.61}, "below_the_conduction_band_eV": {"HSE06": -0.72, "screened hybrid": -0.18, "r²SCAN+rVV10": -0.81, "rev-vdW-DF2": -0.74, "r²SCAN+rVV10 with spin–orbit coupling": -0.81}, "notes_on_the_results": {"caution": ["In HSE06 and the screened hybrid the perfect sheet's own level for trapped electrons is deeper than this one or within 0.2 eV of it, so in this step the defect holds them little better, if at all. At the charge -1 the same atoms were 0.3 eV lower as another defect, in r²SCAN+rVV10's rough search, which isn't counted. At the charge -2 the same atoms were 0.2 eV lower as another defect, in HSE06, which isn't counted."]}}], "agreement_of_the_methods": "HSE06, r²SCAN+rVV10 and rev-vdW-DF2 agree on the sign of the formation energy from the elements, and span 0.22 eV, or 5% of the largest. HSE06, screened hybrid, r²SCAN+rVV10 and rev-vdW-DF2 agree on its charge at mid-gap. From the vacuum, the 4 functionals' (+2/+1) levels span 0.29 eV, or 9% of HSE06's gap. From the vacuum, the 4 functionals' (+1/0) levels span 1.07 eV, or 33% of HSE06's gap. From the vacuum, the 4 functionals' (0/-1) levels span 0.56 eV, or 17% of HSE06's gap. From the vacuum, the 4 functionals' (-1/-2) levels span 0.46 eV, or 14% of HSE06's gap.", "states": [{"charge": 2, "method": "HSE06", "net_spin_μB": 4, "structure": "One Mo lies 1.49 Å beyond the sheet's outer plane of atoms, with 3 S at 2.43 (×2) and 2.70 Å.", "largest_moments_μB": ["Mo 3.57", "S 0.08", "S 0.07", "S 0.07"], "Bader_charges_e": ["Mo +1.16"], "one_electron_levels_in_the_gap_eV": {"HSE06": ["1.23: up, empty, 61% on Mo, 24% on S, 15% on Ga", "2.53: up, empty, 53% on Mo, 24% on S, 23% on Ga", "2.95: up, empty, 61% on Ga, 37% on S", "3.00: up, empty, 60% on Ga, 37% on S", "2.42: down, empty, 54% on Mo, 24% on Ga, 22% on S", "2.50: down, empty, 61% on Mo, 21% on S, 18% on Ga", "2.68: down, empty, 60% on Mo, 22% on S, 18% on Ga", "2.72: down, empty, 60% on Mo, 22% on S, 18% on Ga", "2.92: down, empty, 40% on Ga, 34% on Mo, 26% on S", "3.02: down, empty, 54% on Ga, 34% on S, 12% on Mo", "3.10: down, empty, 48% on Ga, 33% on S, 19% on Mo", "3.14: down, empty, 50% on Ga, 33% on S, 17% on Mo"], "r²SCAN+rVV10 with spin–orbit coupling": ["0.04: filled", "0.61: empty", "1.84: empty", "1.98: empty", "2.03: empty", "2.10: empty", "2.15: empty", "2.40: empty", "2.51: empty", "2.56 (×2): empty", "2.65: empty", "2.69: empty", "2.77 (×3): empty"]}, "charge_correction_eV": 3.41, "nearest_atoms": ["Mo 0.00 0.00 3.69", "S -1.54 1.08 2.15", "S 0.17 -1.87 2.15", "S 1.96 1.13 2.23", "Ga -1.74 -1.01 1.01", "Ga 2.08 -0.93 1.06", "Ga 0.24 2.27 1.06"], "next_states_found": [{"higher_by_eV": {"HSE06": 0.32}, "net_spin_μB": 2, "structure": "One Mo lies 0.96 Å beyond the sheet's outer plane of atoms, in line with a site of Ga along the normal, with 3 S at 2.33 (×2) and 2.36 Å and 1 Ga at 2.41 Å. Of the host's atoms, these have drawn apart: Ga–S from 2.33 to 2.83 Å and Ga–S from 2.33 to 2.87 Å."}]}, {"charge": 1, "method": "HSE06", "net_spin_μB": 5, "structure": "One Mo lies 1.73 Å beyond the sheet's outer plane of atoms, in a hollow, with 3 S at 2.69 Å.", "largest_moments_μB": ["Mo 4.46", "S 0.09", "S 0.08", "S 0.08"], "Bader_charges_e": ["Mo +0.81"], "one_electron_levels_in_the_gap_eV": {"HSE06": ["0.61 (×2): up, filled, 68% on Mo, 20% on S, 12% on Ga", "2.78: up, empty, 51% on Mo, 25% on Ga, 24% on S"], "r²SCAN+rVV10 with spin–orbit coupling": ["0.13: filled", "0.19 (×2): filled", "0.80 (×2): filled", "2.19: empty", "2.68: empty"]}, "charge_correction_eV": 0.9, "nearest_atoms": ["Mo 0.00 0.00 3.98", "S 1.76 1.02 2.23", "S -0.01 -2.04 2.23", "S -1.78 1.02 2.23", "Ga 1.83 -1.07 1.12", "Ga -0.01 2.13 1.12", "Ga -1.85 -1.07 1.12"], "next_states_found": [{"higher_by_eV": {"HSE06": 0.05}, "net_spin_μB": 5, "structure": "One Mo lies 1.77 Å beyond the sheet's outer plane of atoms, in line with a site of Ga along the normal, with 3 S at 2.70 Å and 1 Ga at 3.00 Å."}, {"higher_by_eV": {"HSE06": 0.59}, "net_spin_μB": 1, "structure": "One S lies 0.90 Å outwards and 0.55 Å sideways from a site of S, with 1 Mo at 2.19 Å and 1 Ga at 2.37 Å. From it, that site's other neighbours are 2 Ga at 3.17 Å. One Mo lies 0.57 Å beyond the sheet's outer plane of atoms, with 3 S at 2.19 and 2.45 (×2) Å and 3 Ga at 2.53 (×2) and 3.20 Å."}]}, {"charge": 0, "method": "HSE06", "net_spin_μB": 2, "structure": "One S lies 1.23 Å outwards and 0.69 Å sideways from a site of S, with 1 Mo at 2.21 Å and 1 Ga at 2.34 Å. From it, that site's other neighbours are 2 Ga at 3.47 Å. One Mo lies 0.52 Å outwards and 1.38 Å sideways from a site of S, with 3 S at 2.21 and 2.57 (×2) Å and 3 Ga at 2.50 (×2) and 3.30 Å.", "largest_moments_μB": ["Mo 1.76", "S 0.07", "S 0.07"], "Bader_charges_e": ["S -0.78", "Mo +0.78"], "one_electron_levels_in_the_gap_eV": {"HSE06": ["0.03: up, filled, 65% on S, 35% on Ga", "0.23: up, filled, 38% on S, 35% on Ga, 26% on Mo", "0.38: up, filled, 45% on Mo, 38% on S, 18% on Ga", "0.58: up, filled, 53% on Mo, 34% on S, 14% on Ga", "2.95: up, empty, 44% on Mo, 36% on S, 20% on Ga", "3.14: up, empty, 57% on Ga, 35% on S, 8% on Mo", "0.04: down, filled, 64% on S, 36% on Ga", "0.42: down, filled, 40% on Mo, 32% on Ga, 28% on S", "0.50: down, filled, 45% on Ga, 36% on S, 19% on Mo", "2.88: down, empty, 37% on Mo, 35% on Ga, 28% on S"], "r²SCAN+rVV10 with spin–orbit coupling": ["0.03 (×3): filled", "0.08: filled", "0.22: filled", "0.36: filled", "0.43: filled", "0.57: filled", "0.80: filled", "2.27: empty", "2.33: empty", "2.68: empty", "2.72: empty", "2.79: empty"]}, "nearest_atoms": ["S 0.80 0.46 3.60", "Mo -1.00 -0.58 2.83", "Ga 1.92 1.11 1.65", "Ga 0.25 -1.92 1.13", "Ga -1.54 1.18 1.13", "S -1.72 -3.00 2.38", "S -3.46 0.01 2.38", "Ga -3.48 -2.01 1.20", "S 3.91 0.08 2.36", "S 2.03 3.35 2.36", "S -1.62 3.23 2.29", "S 1.98 -3.02 2.29"], "next_states_found": [{"higher_by_eV": {"HSE06": 0.91}, "net_spin_μB": 6, "structure": "One Mo lies 2.15 Å beyond the sheet's outer plane of atoms, in a hollow, with 3 S at 2.96 Å."}]}, {"charge": -1, "method": "HSE06", "net_spin_μB": 1, "structure": "One S lies 1.03 Å outwards and 0.51 Å sideways from a site of S, with 1 Mo at 2.25 Å and 1 Ga at 2.29 Å. From it, that site's other neighbours are 2 Ga at 3.26 Å. One Mo lies 0.44 Å beyond the sheet's outer plane of atoms, in a hollow, with 3 S at 2.25 and 2.51 (×2) Å and 3 Ga at 2.45 (×2) and 2.75 Å.", "largest_moments_μB": ["Mo 0.94"], "Bader_charges_e": ["S -0.83", "Mo +0.63"], "one_electron_levels_in_the_gap_eV": {"HSE06": ["0.06 (×2): up, filled, 64% on S, 36% on Ga", "0.52: up, filled, 38% on Mo, 32% on S, 29% on Ga", "0.63: up, filled, 42% on Ga, 33% on S, 25% on Mo", "1.22: up, filled, 52% on Mo, 29% on S, 19% on Ga", "1.35: up, filled, 50% on Mo, 34% on S, 16% on Ga", "0.06 (×2): down, filled, 64% on S, 36% on Ga", "0.73: down, filled, 35% on Mo, 32% on Ga, 32% on S", "0.81: down, filled, 47% on Ga, 34% on S, 20% on Mo", "1.63: down, filled, 42% on Mo, 31% on S, 26% on Ga"], "r²SCAN+rVV10 with spin–orbit coupling": ["0.05 (×4): filled", "0.57: filled", "0.60: filled", "0.69: filled", "0.77: filled", "1.18: filled", "1.47: filled", "1.53: filled", "2.63: empty", "2.74: empty"]}, "charge_correction_eV": 0.77, "nearest_atoms": ["S 0.00 -0.89 3.41", "Mo 0.00 1.27 2.79", "Ga 0.00 -2.37 1.66", "Ga -1.74 0.70 1.17", "Ga 1.74 0.71 1.17", "S 1.87 2.94 2.66", "S -1.87 2.94 2.66", "Ga 0.00 3.58 1.29", "S 1.89 -3.58 2.38", "S -1.89 -3.58 2.38", "S 3.60 -0.35 2.30", "S -3.60 -0.35 2.30"]}, {"charge": -2, "method": "HSE06", "net_spin_μB": 2, "structure": "One Mo lies 0.40 Å beyond the sheet's outer plane of atoms, in a hollow, with 3 S at 2.44 Å and 3 Ga at 2.49 Å. Of the host's atoms, these have drawn apart: Ga–S from 2.33 to 3.06 Å (×2) and Ga–S from 2.33 to 3.08 Å.", "largest_moments_μB": ["Mo 1.62", "S 0.06", "S 0.06", "S 0.06"], "Bader_charges_e": ["Mo +0.57"], "one_electron_levels_in_the_gap_eV": {"HSE06": ["0.01: up, filled, 63% on S, 37% on Ga", "0.11 (×2): up, filled, 64% on S, 35% on Ga", "1.00 (×2): up, filled, 40% on Mo, 35% on S, 25% on Ga", "1.14: up, filled, 39% on Ga, 34% on Mo, 27% on S", "2.14 (×2): up, filled, 44% on Mo, 34% on S, 22% on Ga", "0.01: down, filled, 63% on S, 37% on Ga", "0.11 (×2): down, filled, 64% on S, 35% on Ga", "1.46: down, filled, 45% on Ga, 31% on S, 23% on Mo", "1.49 (×2): down, filled, 38% on S, 34% on Ga, 28% on Mo"], "r²SCAN+rVV10 with spin–orbit coupling": ["0.09 (×4): filled", "1.00 (×2): filled", "1.03: filled", "1.22: filled", "1.33 (×2): filled", "2.23 (×2): filled"]}, "charge_correction_eV": 3.13, "nearest_atoms": ["Mo 0.00 0.00 2.83", "S 1.95 1.46 2.96", "S 0.27 -2.42 2.95", "S -2.24 0.98 2.95", "Ga 0.13 1.95 1.28", "Ga 1.61 -1.09 1.28", "Ga -1.75 -0.85 1.28"], "next_states_found": [{"higher_by_eV": {"HSE06": 0.01}, "net_spin_μB": 2, "structure": "One S lies 0.91 Å outwards and 0.50 Å sideways from a site of S, with 1 Ga at 2.25 Å and 1 Mo at 2.37 Å. From it, that site's other neighbours are 2 Ga at 2.95 and 3.37 Å. One Mo lies 0.43 Å beyond the sheet's outer plane of atoms, in a hollow, with 3 S at 2.37, 2.40 and 2.68 Å and 3 Ga at 2.45, 2.52 and 2.56 Å. Of the host's atoms, these have drawn apart: Ga–S from 2.33 to 3.03 Å. The sheet bends by 0.2 Å across the cell."}, {"higher_by_eV": {"HSE06": 0.08}, "net_spin_μB": 0, "structure": "One S lies 0.92 Å outwards and 0.43 Å sideways from a site of S, with 1 Mo at 2.27 Å and 1 Ga at 2.29 Å. From it, that site's other neighbours are 2 Ga at 3.14 and 3.27 Å. One Mo lies 0.45 Å beyond the sheet's outer plane of atoms, in a hollow, with 3 S at 2.27, 2.42 and 2.50 Å and 3 Ga at 2.47, 2.52 and 2.62 Å. Of the host's atoms, these have drawn apart: Ga–S from 2.33 to 3.00 Å. Its moments are opposed (a broken-symmetry state), so this isn't a true gap between multiplets."}]}], "lowest_neutral_shapes_of_the_search": [{"method": "r²SCAN+rVV10, roughly, in the small cell", "above_the_lowest_eV": 0.0, "net_spin_μB": 2, "structure": "One S lies 1.28 Å outwards and 0.71 Å sideways from a site of S, with 1 Mo at 2.21 Å and 1 Ga at 2.34 Å. From it, that site's other neighbours are 2 Ga at 3.51 Å. One Mo lies 0.50 Å outwards and 1.34 Å sideways from a site of S, with 3 S at 2.21 and 2.56 (×2) Å and 3 Ga at 2.49 (×2) and 3.28 Å."}, {"method": "r²SCAN+rVV10, roughly, in the small cell", "above_the_lowest_eV": 0.26, "net_spin_μB": 0, "structure": "One Mo lies 0.39 Å beyond the sheet's outer plane of atoms, in a hollow, with 3 S at 2.32 (×2) and 2.34 Å and 3 Ga at 2.50 and 2.53 (×2) Å. Of the host's atoms, these have drawn apart: Ga–S from 2.33 to 2.80 Å, Ga–S from 2.33 to 2.81 Å, Ga–S from 2.33 to 2.83 Å and Ga–S from 2.33 to 2.84 Å."}, {"method": "r²SCAN+rVV10, roughly, in the small cell", "above_the_lowest_eV": 0.64, "net_spin_μB": 0, "structure": "One Mo lies 0.36 Å beyond the sheet's outer plane of atoms, in line with a site of Ga along the normal, with 1 Ga at 2.25 Å and 3 S at 2.36 Å. Of the host's atoms, these have drawn apart: Ga–S from 2.33 to 3.39 Å and Ga–S from 2.33 to 3.40 Å (×2)."}, {"method": "r²SCAN+rVV10, roughly, in the small cell", "above_the_lowest_eV": 0.64, "net_spin_μB": 2, "structure": "One S lies 0.77 Å outwards and 0.62 Å sideways from a site of S, with 1 Mo at 2.34 Å and 2 Ga at 2.35 and 2.41 Å. From it, that site's other neighbours are 1 Ga at 3.50 Å. One Mo lies 0.55 Å beyond the sheet's outer plane of atoms, in a hollow, with 2 Ga at 2.33 and 3.29 Å and 3 S at 2.34 and 2.41 (×2) Å. Around a taken site of S, Ga–Ga has closed from 3.58 to 2.93 Å. Of the host's atoms, these have drawn apart: Ga–S from 2.33 to 2.84 Å and Ga–S from 2.33 to 3.50 Å."}], "run_times": ["r²SCAN+rVV10 single point in our DFT code (48 atoms): 14 s on 4 vCPUs (AMD EPYC).", "r²SCAN+rVV10 rough relaxations of the search, up to eight in turn, in our DFT code, 26 runs (49 atoms): 109 to 6,020 s each on 4 vCPUs (AMD EPYC 9755).", "relaxations with a learned potential, and not DFT (49 atoms): 5 s on one shared H100.", "r²SCAN+rVV10 single point in our DFT code, 7 runs (144 to 145 atoms): 38 to 261 s each on 16 vCPUs (AMD EPYC, AMD EPYC 9755, Intel Xeon 6975P-C).", "r²SCAN+rVV10 relaxation in our DFT code, 19 runs (145 atoms): 237 to 704 s each on 16 vCPUs (AMD EPYC 9755).", "HSE06 single point in our DFT code (144 atoms): 14 s on one H200.", "HSE06 relaxation in our DFT code, 19 runs (145 atoms): 16 to 36 s each on one H100.", "HSE06 search for a lower electronic state in our DFT code, 7 runs (145 atoms): 35 to 43 s each on one H100.", "r²SCAN+rVV10 search for a lower electronic state in our DFT code, 8 runs (145 atoms): 418 to 648 s each on 16 vCPUs (AMD EPYC 9755).", "screened hybrid single point in our DFT code (144 atoms): 35 s on one H200.", "screened hybrid single point with a search for a lower electronic state in our DFT code, 5 runs (145 atoms): 101 to 135 s each on one H100.", "rev-vdW-DF2 single point in our DFT code (144 atoms): 43 s on 16 vCPUs (AMD EPYC).", "rev-vdW-DF2 relaxation with a search for a lower electronic state in our DFT code, 5 runs (145 atoms): 384 to 801 s each on 16 vCPUs (AMD EPYC 9755).", "r²SCAN+rVV10 spin–orbit single point in our DFT code (144 atoms): 12 s on one H200.", "r²SCAN+rVV10 spin–orbit single point with a search for a lower electronic state in our DFT code, 5 runs (145 atoms): 36 to 47 s each on one H100."]}